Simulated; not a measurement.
{"formula": "CdH2SBr2", "space_group": "Cmc2_1", "property": "orbital make-up of the electronic states", "method": {"name": "r²SCAN+rVV10, with Löwdin's projections of the states", "program": "our DFT code", "known_error": "In our tests on 61 crystals, our DFT code and VASP agreed within 0.05 eV on a centre and 1 point on a share nine times in ten, but another choice of orbitals often changes a share by 10 to 60% of itself, and typically moves a centre by 0.1 eV, or by 0.3 for an early metal's d and 0.7 for a metal's p."}, "notes": ["Our DFT code projects the states on free atoms' orbitals, made orthogonal by Löwdin's method, and our own script averages over energy, so counts and shares are approximate.", "A shell's centre is the mean energy of the middle 80% of its filled states, over all its element's atoms, and its marks are the means around their 10% and 90% points. Its count includes its share of the bonds, so a formally empty shell has one too.", "In our tests against measurement (in arXiv:1505.05245 and arXiv:2007.11150), r²SCAN put the d states of Zn and Cd 1.6 to 3.2 eV too high.", "Energies are from the valence-band top, and states are counted down to −12 eV, or −17 for Cd 4d, S 3p and Br 4p. A shell may have gaps between its marks, so its centre is a mean and needn't be a level. Weight in a distant band can pull a mark far out, and the centre too.", "The shares of the highest filled and the lowest empty state are means over any states that are degenerate with them. Those within 0.3 eV can differ, since a flatter band nearby can outweigh that state.", "These states are calculated without spin–orbit coupling, which would split Br 4p.", "The remaining notes are on the crystal's structure and ground state.", "The gap in r²SCAN+rVV10 is typically 20 to 30% too narrow, by our tests."], "caution": "Some of these results are doubtful; see the notes after them.", "structure": {"cell": {"a": 10.815, "b": 7.266, "c": 6.534}, "sites": [["Cd", "4a", 0, 0.1032, 0], ["H", "8b", 0.0909, 0.321, 0.3744], ["S", "4a", 0, 0.3856, 0.2505], ["Br", "8b", 0.1671, 0.1279, 0.6931]], "relaxed_in": "r²SCAN+rVV10", "starting_structure": "a calculated one from the Alexandria database"}, "values": {"filled_shells": {"Cd 4d": {"electrons_per_atom": 10.0, "centre_eV": -7.28, "lower_mark_eV": -7.4, "upper_mark_eV": -7.0}, "H 1s": {"electrons_per_atom": 0.6, "centre_eV": -5.39, "lower_mark_eV": -5.9, "upper_mark_eV": -3.7}, "S 3p": {"electrons_per_atom": 4.4, "centre_eV": -3.5, "lower_mark_eV": null, "upper_mark_eV": -1.0}, "Br 4p": {"electrons_per_atom": 5.6, "centre_eV": -1.18, "lower_mark_eV": -3.0, "upper_mark_eV": -0.2}}, "shares_within_0.3_eV_of_the_valence_band_top_percent": {"Br 4p": 94, "Cd 4d": 2, "S 3p": 2, "the rest": 1}, "shares_within_0.3_eV_of_the_conduction_band_bottom_percent": {"Br 4p": 18, "S 3p": 7, "H 1s": 6, "the rest": 69}, "shares_of_the_highest_filled_state_percent": {"Br 4p": 96, "Cd 4d": 3}, "shares_of_the_lowest_empty_state_percent": {"Br 4p": 16, "H 1s": 8, "S 3p": 7, "the rest": 70}}, "ground_state": {"method": "r²SCAN+rVV10", "program": "our DFT code", "energy_above_hull_meV_per_atom": 39, "magnetic_order": "none"}, "notes_on_the_results": {"notes": ["Part of S 3p lies far down, among the s bands, which pull its lower mark down to −5.9 eV, so that isn't given as a value.", "The rest of the states lies in shells that aren't named, such as most elements' outer s, or in no orbital, as between the atoms. At the conduction-band bottom it is so large that the named shells are a poor description. Most metals' empty p shells aren't projected on, so their neighbours' counts and shares take in part of that weight."]}, "run_times": {"this_property": ["Our DFT code, r²SCAN+rVV10 single point with density of states (12 atoms, 4×4×4 k-mesh, 9×9×9 k-mesh for the density of states): 32 s on 16 vCPUs (Intel Xeon)."]}}